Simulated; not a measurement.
{"formula": "Cr", "space_group": "Pm-3n", "property": "surface energy and work function", "of": {"face": "(1 1 0)", "termination": "half a plane of Cr, with Cr at 0.80 Å beneath it as cut"}, "method": {"name": "r²SCAN on a slab", "program": "dft", "known_error": "In our r²SCAN tests, work functions were 0.2 eV too low on average and up to 0.7 (37 faces of 16 crystals), and five elements' mean surface energies within 21% of measurement; compounds' are untested."}, "notes": ["The slab has no spin, so any moment that Cr would take up at the face is left out.", "The surface stress is rough: in our test on one face of a metal, it went from 0.8 to 1.9 N/m with the mesh and the thickness.", "The cut leaves half of one plane on each side, and a face that ends in a whole plane can have very different values.", "The cut breaks 76.5 Cr–Cr (2.25 to 2.76 Å) bonds per nm², for the two new faces together.", "The slab is bare and stoichiometric. A learned potential (PET-OMat) chose its cut and starting positions, from which r²SCAN relaxed it. A reconstruction may have been missed, and no other thickness was tried.", "The remaining notes are on the crystal's structure and ground state.", "A real form can lie above another if it is made at high pressure or temperature. DFT can also misrank two forms, as r²SCAN puts rutile above anatase, and hcp Co above bcc."], "caution": "The crystal's structure or ground state is in some doubt; see the notes after the results.", "values": {"surface_energy_J_per_m2": 3.96, "work_function_eV": 3.95, "tensile_surface_stress_averaged_over_directions_N_per_m": 0.9, "outer_atoms_move_out_from_slab_middle_A": {"Cr": -0.28}}, "measured": ["Measured on Cr (Im-3m): mean surface energy 2.3 J/m² (at the melting point).", "Measured on Cr (bcc, Im-3m): mean surface energy 2.2 J/m².", "Measured on Cr (phase not stated): work function 4.5 eV (clean surface in vacuum).", "Measured on Cr (Im-3m): work function 4.6 eV (average value).", "Measured on Cr (phase not stated): work function 4.5 eV (thermionic)."], "structure": {"cell": {"a": 4.509}, "sites": [["Cr", "2a", 0, 0, 0], ["Cr", "6c", 0.25, 0, 0.5]], "relaxed_in": "r²SCAN", "starting_structure": "a calculated one from the Materials Project", "slab": {"atoms": 64, "thickness_A": 12.8, "surface_cell": {"a": 7.81, "b": 7.81, "gamma": 70.5}}}, "ground_state": {"method": "r²SCAN", "program": "dft", "energy_above_hull_meV_per_atom": 355, "magnetic_order": "none"}, "notes_on_the_results": {"notes": ["Another cut of this face gives 3.84 J/m², as the mean of its two sides.", "Another cut of this face gives 3.88 J/m², as the mean of its two sides.", "The remaining notes are on the crystal's structure and ground state.", "Another structure of this formula, a measured one (COD 5000220) in space group Im-3m, lies 355 meV per atom below the crystal."]}, "run_times": {"this_property": ["The learned potential PET-OMat, first guess at the structure, which DFT may not use (8 atoms): 8 s on 4 vCPUs (AMD EPYC).", "The learned potential PET-OMat, screening and relaxations of candidate slabs, 3 runs (at most 112 atoms): from 57 s (1 face) to 2.4 min (8 faces) on 16 vCPUs (AMD EPYC), summing to 4.3 min.", "r²SCAN relaxation in a fixed cell (24 atoms, 64 k-points, cell with vacuum, 5 steps): 71 s on 4 vCPUs (Intel Xeon 6975P-C).", "r²SCAN relaxation in a fixed cell, 3 runs (cell with vacuum): from 38 s (48 atoms, 36 k-points, 6 steps) to 11 min (64 atoms, 24 k-points, 13 steps) on 16 vCPUs, summing to 16 min.", "r²SCAN single point, 4 runs: from 12 s (8 atoms, 2,160 k-points) to 1.8 min (16 atoms, 1,125 k-points) on 4 vCPUs, summing to 4.4 min.", "r²SCAN single point, 4 runs: from 8 s (16 atoms, 1,215 k-points) to 73 s (64 atoms, 60 k-points, cell with vacuum) on 16 vCPUs, summing to 2.5 min.", "r²SCAN single point (64 atoms, 45 k-points, cell with vacuum): 6 s on one H100 GPU.", "r²SCAN relaxation in a fixed cell, 3 runs (cell with vacuum): from 55 s (32 atoms, 48 k-points, 11 steps) to 2.6 min (64 atoms, 25 k-points, 13 steps) on 16 vCPUs (AMD EPYC), summing to 4.5 min.", "r²SCAN single point, 4 runs: from 22 s (32 atoms, 81 k-points, cell with vacuum) to 98 s (64 atoms, 49 k-points, cell with vacuum) on 16 vCPUs (AMD EPYC), summing to 3.2 min.", "r²SCAN single point (8 atoms, 2,025 k-points): 48 s on 4 vCPUs (AMD EPYC).", "Together these used 8.6 vCPU-hours and 6 s of an H100.", "These runs were for 7 cuts of its faces together."]}}